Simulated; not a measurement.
{"formula": "C13H13N3O4", "space_group": "Pc", "property": "band gap under pressure", "method": {"name": "r²SCAN+rVV10, from cells of slightly less and more volume with the shape and atoms relaxed, at 0 K", "program": "dft", "known_error": "In our tests of r²SCAN on nine mostly stiff crystals without moments, the gap's dE/d ln V was on average 1.0 eV from the measured one and its dE/dP 7 meV per GPa, though a soft crystal's error per GPa can be many times that."}, "notes": ["Its molecules, chains or layers are only weakly bound to one another, so the modulus, and any slope per GPa, is rough."], "caution": "The crystal's structure or ground state is in some doubt; see the notes after the results.", "structure": {"cell": {"a": 13.821, "b": 3.764, "c": 12.652, "beta": 115.55}, "sites": [["C", "2a", 0, 0.0038, 0], ["C", "2a", 0.0946, 0.1211, 0.1082], ["C", "2a", 0.1011, 0.0571, 0.2213], ["C", "2a", 0.1792, 0.2986, 0.1039], ["C", "2a", 0.1876, 0.168, 0.3201], ["C", "2a", 0.2725, 0.3532, 0.3107], ["C", "2a", 0.4739, 0.1068, 0.72], ["C", "2a", 0.5655, 0.0581, 0.2024], ["C", "2a", 0.5663, 0.0638, 0.0926], ["C", "2a", 0.6519, 0.2019, 0.299], ["C", "2a", 0.6521, 0.2095, 0.0786], ["C", "2a", 0.7401, 0.3371, 0.2877], ["C", "2a", 0.7386, 0.3373, 0.1771], ["H", "2a", 0.0084, 0.0758, 0.921], ["H", "2a", 0.0362, 0.0847, 0.7292], ["H", "2a", 0.1832, 0.3653, 0.0225], ["H", "2a", 0.1935, 0.1184, 0.4071], ["H", "2a", 0.3243, 0.4528, 0.6872], ["H", "2a", 0.3715, 0.4095, 0.485], ["H", "2a", 0.4128, 0.3818, 0.8845], ["H", "2a", 0.5, 0.0459, 0.5171], ["H", "2a", 0.6492, 0.207, 0.3831], ["H", "2a", 0.6517, 0.2219, -0.0069], ["H", "2a", 0.8078, 0.4454, 0.3619], ["H", "2a", 0.9262, 0.124, 0.9952], ["H", "2a", 0.989, 0.283, 0.5], ["O", "2a", 0.3976, 0.2469, 0.632], ["O", "2a", 0.4798, 0.0989, 0.8213], ["O", "2a", 0.8215, 0.459, 0.5646], ["O", "2a", 0.9127, 0.4588, 0.7532], ["N", "2a", 0.2644, 0.4079, 0.2015], ["N", "2a", 0.3569, 0.4823, 0.4016], ["N", "2a", 0.8303, 0.4826, 0.164]], "relaxed_in": "r²SCAN+rVV10", "starting_structure": "a measured one from the Crystallography Open Database"}, "values": {"gap_slope_with_pressure_meV_per_GPa": -180, "gap_slope_with_log_volume_eV": 2.61, "least_direct_gap_slope_with_log_volume_eV": 1.72, "hydrostatic_bulk_modulus_GPa": 14.5}, "ground_state": {"method": "r²SCAN+rVV10", "program": "dft", "energy_above_hull_meV_per_atom": 269, "band_gap_eV": 1.93, "magnetic_order": "none"}, "notes_on_the_results": {"notes": ["With 2% less and more volume (steps of 0.02 in ln V), and the shape and atoms relaxed, the pressure changes by +0.32 and −0.26 GPa, which is a bulk modulus of 14.5 GPa. Each 1% of volume changes a by 0.01%, b by 0.76% and c by 0.17%, and the angles too.", "The r²SCAN+rVV10 gap changes by −54 meV when squeezed and by +51 meV when stretched, so dE/d ln V is 2.61 eV and dE/dP is −179.5 meV per GPa.", "The least direct gap changes by −34 meV when squeezed and by +35 meV when stretched, so its dE/d ln V is 1.72 eV and its dE/dP is −118.7 meV per GPa.", "The remaining notes are on the crystal's structure and ground state.", "Its volume ends 6% smaller and its cell's b ends 6% shorter than in the measured structure from which it began. The calculation leaves out thermal and zero-point expansion.", "In our tests on crystals of molecules, so narrow a gap in r²SCAN+rVV10 was typically 25 to 40% narrower than HSE06's, which may itself be too narrow."]}, "run_times": {"this_property": ["r²SCAN+rVV10 relaxation in a fixed cell, 9 runs (66 atoms, 72 k-points): from 38 s (6 steps) to 2.9 min (9 steps) on 16 vCPUs, summing to 15 min.", "r²SCAN+rVV10 single point with band energies, 3 runs (66 atoms, 18 k-points, bands at 37 k-points): 16 to 28 s each on 16 vCPUs, summing to 61 s.", "Together these used 4.2 vCPU-hours."]}}